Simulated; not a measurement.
{"formula": "Bi2Ti4O11", "space_group": "C2/c", "property": "point defect", "of": {"defect": "Ti on Bi's site"}, "method": {"name": "r²SCAN supercell at one k-point, searched from several starting structures in PBEsol, relaxed in VASP, given its energies by single points in our DFT code, corrected for its size, and set against HSE06's band edges", "program": "VASP 6.6.1 for the supercells' structures, with our DFT code for their energies, our DFT code for the band edges and the permittivity, our DFT code for the search for higher spins, and pydefect 0.10.1 for the correction", "known_error": "This sort of defect wasn't checked systematically, but donors' levels deeper than 0.1 eV were 0.4 eV from measured ones on average, and anion vacancies' 0.6 eV; formation energies were 0.5 eV off for Schottky and Frenkel pairs, nearly all in halides, and a like calculation of neutral oxygen vacancies was 0.8 eV off. All those tests but the oxygen vacancies' had VASP's energies for the supercells, and not our DFT code's. For those energies the cells weren't relaxed again in our DFT code, which would usually change the energies only slightly. A capture's relaxation and emission peak are more sensitive to that."}, "notes": ["Charges from +1 to −1 were calculated, in a supercell of 102 atoms whose images lie 9.3 Å apart. There, at one mean-value k-point, away from Γ, VASP relaxed twelve defect structures with PBEsol, and then, with r²SCAN, the best at each charge that the defect held. A relaxation stops, often at its first step in the second functional, once it is predicted to gain under 4 meV more in the first or 8 meV in the second, and that gain is counted. One that runs out of steps may have up to 50 meV left. The size correction (after Kumagai and Oba) uses a static permittivity of 28 to 72 by axis.", "Only the nearest neighbours are listed, so longer bonds may be left out. In such a compound of Bi and Ti, HSE06's gap may be too wide as well as too narrow, and the levels' depths err with it. The edges' error also passes into the formation energies of charged states, and of those with a shallow or localised carrier."], "caution": "Some of these results are doubtful; see the notes after them.", "values": {"host_band_gap_eV": 3.6, "stable_charges": [1, 0], "further_charges_may_be_stable": true, "transition_levels": [{"charges": "+1/0", "above_valence_band_eV": 3.02, "below_conduction_band_eV": 0.58, "kind": "electron localised at the defect"}], "formation_energy_with_fermi_level_at_valence_band_top_eV": {"+1": -0.52, "0": 2.49, "-1": 6.12}, "formation_energy_with_fermi_level_in_mid_gap_eV": 1.27, "growth_for_these_energies": {"favours_the_defect": "most", "chemical_potentials_from_elements_at_0_K_eV": {"Ti": -5.4, "Bi": 0.0}, "in_equilibrium_with": ["elemental Bi", "solid TiO₂ from the Materials Project"]}, "opposite_growth": {"chemical_potentials_from_elements_at_0_K_eV": {"Ti": -7.81, "Bi": -1.72}, "in_equilibrium_with": ["O₂ gas at 1000 K and 1 bar", "solid Bi₄Ti₃O₁₂ from the Materials Project"], "adds_to_formation_energy_eV": 0.7}, "unpaired_electrons": {"+1": 0, "0": 1}, "capture_of_a_carrier": {"charge_before": 0, "captures": "hole", "zero_phonon_line_eV": 3.02, "relaxation_energy_eV": 0.88, "mean_phonon_energy_meV": 69, "huang_rhys_factor": 12.7, "classical_barrier_to_nonradiative_capture_eV": 1.29, "emission_peak_if_radiative_eV": 2.14, "emission_width_at_300_K_eV": 0.62}}, "structure": {"cell": {"a": 14.673, "b": 3.805, "c": 15, "beta": 93.01}, "sites": [["Bi", "8f", 0.1788, 0.1717, 0.3197], ["Ti", "8f", 0.0522, 0.2508, 0.6403], ["Ti", "8f", 0.1464, 0.26, 0.0171], ["O", "4e", 0, 0.7718, 0.25], ["O", "8f", 0.054, 0.2496, 0.9254], ["O", "8f", 0.0786, 0.2519, 0.1285], ["O", "8f", 0.1376, 0.2469, 0.5345], ["O", "8f", 0.1839, 0.259, 0.7228], ["O", "8f", 0.2308, 0.2335, 0.9171]], "relaxed_in": "r²SCAN", "starting_structure": "a measured one from the Crystallography Open Database"}, "ground_state": {"method": "r²SCAN", "program": "our DFT code", "energy_above_hull_meV_per_atom": 0, "magnetic_order": "none"}, "notes_on_the_results": {"notes": ["Aligned by the mean electrostatic potential, HSE06's valence-band top lies 0.57 eV below r²SCAN's, and its conduction-band bottom 0.48 eV above r²SCAN's, whose gap is 2.54 eV with the supercell's settings. These values leave out spin–orbit coupling, which hardly changes the ground state's gap. Unless it is said below, a deep level stays put while those edges move, so its depth changes by that edge's shift.", "The formation energies and levels are from single points in our DFT code with r²SCAN, at the same k-point, on the structures that VASP relaxed: the perfect cell's and the defect's at charges of +1, 0 and −1, and also as the trapped electron distorts it. The elements' energies are our DFT code's too, as the chemical potentials are. The structures, the spins, the orbitals that decide which states count and the relaxation that follows a capture are VASP's. So are r²SCAN's own gap and band edges above, and the energy by which the perfect crystal traps a carrier, which therefore compares only roughly with the energies here.", "At the level (+1/0) the electron is localised on a single Ti (one with 4 O neighbours). Its energy is taken from the orbital that it fills, in the distorted cell with that orbital empty, since r²SCAN would spread it out, and moves with the conduction-band bottom from r²SCAN to HSE06. It isn't known whether the defect can turn negative, since no starting structure put a second electron into the first one's distortion.", "At a charge of +1, it has 4 O at 1.78 to 1.91 Å, where Bi had 4 O at 2.16 to 2.61 Å (of which 2 O are now 3.16 to 3.24 Å away), and lies 1.3 Å off the site. At a charge of 0 the defect has the localised electron. 87% of its orbital is on one Ti. The Ti's 4 bonds to O, of 1.78 to 1.91 Å, lengthen by between 0.03 and 0.13 Å.", "At a charge of −1 it or the atoms near it can rearrange, but the best such structure that was found misses being stable by 0.03 eV where it comes nearest: it has 5 O at 1.87 to 2.09 Å, where Bi had 4 O at 2.16 to 2.61 Å (of which 2 O are now 3.38 Å away), and lies 1.4 Å off the site.", "Where a closed shell's last filled and first empty orbitals lay close in energy and were at least partly localised, our DFT code relaxed it in r²SCAN both without spin and as a triplet. For the charge of −1, where they lay 0.19 eV apart, the triplet puts an electron into the conduction band, and so isn't counted as a state of the defect; its total energy is 0.04 eV lower than the closed shell's. With the true, wider gap the defect might hold such a triplet, so the spin at −1 is unsure in r²SCAN. No state with opposed spins and no net moment was sought.", "At a charge of 0 the defect can capture a hole from the valence-band top, which frees 3.02 eV. The atoms then move, by 3.4 amu^½ Å in mass-weighted distance, and give 0.88 eV to phonons, so the emission peaks at 2.14 eV. Of that relaxation, 0.23 eV is the correction for the cell's size, mostly for the ions' polarisation beyond it. The motion and its forces are only those within the cell. By the forces that set off that motion, the phonons' mean energy is 69 meV, and so the Huang–Rhys factor is 13. That makes the band 0.58 eV wide at half its height in the cold, and 0.62 eV at 300 K. The two states' parabolas cross 1.3 eV up, which is the classical barrier to capture without light. Any error in HSE06's gap passes into these energies. Stiff modes rule the phonons' mean energy, so the Huang–Rhys factor is a lower bound. This isn't the light of a transition within Ti's own d or f shells, which wasn't calculated. The hole is taken from its band's edge, though by this method it first traps itself in this crystal, by perhaps 0.21 eV, which would lower the zero-phonon line by as much. In our tests in GaN, this method's emission peaks were 0.15 to 0.9 eV too low.", "Where Ti has a partly filled d or f shell, its levels are less sure, since r²SCAN misplaces such a shell. At a charge of −1 the extra electrons spread widely from each of the search's usual starting structures that settled in PBEsol, whose conduction band lies too low. So four distorted starting structures were relaxed again at a k-point where that band lies 0.05 eV higher. The lowest structure that kept those electrons localised was relaxed in r²SCAN at the usual k-point, and kept them there too.", "O₂ is taken as no richer than at 1000 K and 1 bar, and all else is at 0 K. With the Fermi level less than 0.52 eV above the valence-band top its energy is below zero, so it would form until it had pushed the Fermi level back.", "The remaining notes are on the crystal's structure and ground state.", "Without spin–orbit coupling, a wide gap in r²SCAN of an oxide of Bi is typically within about 10% of the measured edge of absorption."]}, "run_times": {"this_property": ["Our DFT code, r²SCAN single point (34 atoms, 24 k-points): 19 s on 4 vCPUs (AMD EPYC).", "Our DFT code, HSE06 single point with band energies (34 atoms, 24 k-points, bands at 3 k-points): 5.1 min on 16 vCPUs (AMD EPYC).", "Our DFT code, r²SCAN single point with band energies (34 atoms, 54 k-points, bands at 4 k-points): 12 s on 16 vCPUs (AMD EPYC).", "Our DFT code, r²SCAN DFPT Γ-point phonons, permittivity and Born charges with their ground state (34 atoms, 48 k-points, further k-points of its own for the field's response): 2.9 min on 16 vCPUs (AMD EPYC).", "Our DFT code, r²SCAN DFPT Γ-point phonons with their ground state (34 atoms, 150 k-points): 6.1 min on 16 vCPUs (AMD EPYC).", "pydefect, finite-size charge corrections, 22 runs: 2 to 5 s each on 4 vCPUs, summing to 61 s.", "Our DFT code, r²SCAN relaxation of a supercell's atoms, to compare its spins, 2 runs (102 atoms, 1 k-point, 6 steps): 11 min and 33 min (spin-polarised) on 4 vCPUs (Intel Xeon).", "Our DFT code, r²SCAN single point, 5 runs (102 atoms, 1 k-point): from 63 s (charged cell) to 3.8 min (spin-polarised) on 4 vCPUs (Intel Xeon), summing to 9.4 min.", "Our DFT code, r²SCAN single point with band energies (34 atoms, 54 k-points, bands at 13 k-points): 73 s on 4 vCPUs (Intel Xeon).", "Its runs, timed or not, include those on the perfect crystal, and any on an element, but not those behind its hull of competing phases."]}}